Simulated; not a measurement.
{"material": "amorphous Ge₀.₇Hf₀.₃O₁.₇₁N₀.₁₉ on InP", "family": "amorphous insulators on silicon, germanium and other cubic channels", "design": {"channel": "InP", "host": "Ge", "guest": "Hf", "share": 0.3, "nitrogen": 0.1}, "what": "one cell of amorphous Ge₀.₇Hf₀.₃O₁.₇₁N₀.₁₉", "formula": "Hf12Ge28N8O68", "method": "Quenched from the melt with the learned potential PET-MAD, which also gave the vibrations, and relaxed with its cell in r²SCAN (our DFT code). The gap with vibrations is from one snapshot, so its difference from the gap at rest is noisy. A gap is at Γ. It passes over one filled level for every 20 anions, and up to as many empty ones that are spread over fewer than ten atoms. The optical permittivity is from r²SCAN in VASP.", "check_against_measurements": {"summary": "This method failed its check, against internal photoemission from one group on 12 channels and photoemission from seven groups on silicon. Between channels, a change in the insulator's conduction edge over the channel's valence edge was 0.68 eV off (root mean square), where 0.5 was allowed and predicting no change gives 0.70. A change of insulator was 0.69 eV off for electrons, against 0.64, and 0.87 for holes, against 0.92. Without silica, both were about twice as far off as predicting no change. Against internal photoemission, the conduction edges of insulators other than silica lay 0.5 eV too low on silicon, on average, and 0.5 eV too high on germanium. Barriers for holes were 0.7 eV too high on average, and Al₂O₃'s and HfO₂'s on silicon 0.9 to 2.3 eV too high. Nine of the alloy channels weren't compared, SiGe among them. The channel's gap, which the barrier for electrons subtracts, is unchecked, as are the density, the permittivity and the bonds.", "properties": {}}, "caveats": ["By our own rule, a cell is partly crystallised if its cations' strongest Bragg peak is over half a perfect crystal's. Glassy ones have 0.15 to 0.4 of it, and some lie between.", "The hybrid's gaps of these glasses can miss those of real films by about 2 eV either way. Silica's is 9.9 eV against a measured 8.9 (Afanas'ev and Stesmans, 2000)."], "quench_ps": 14.4, "partly_crystallised": false, "density_g_cm3": 5.229, "optical_permittivity_zz": 3.147, "gap_ev": {"r2scan": 3.369, "hse06": 4.507, "dielectric_dependent_pbe0": 5.94, "dielectric_dependent_pbe0_with_vibrations": 5.464}, "cations": {"Ge": {"anions_around": 4.107, "median_bond_angstrom": 1.767}, "Hf": {"anions_around": 5.917, "median_bond_angstrom": 2.114}}, "largest_force_left_ev_angstrom": 0.036, "structure_from_learned_potential": {"lattice_angstrom": [[11.941, 0.0, 0.0], [0.0, 11.941, 0.0], [0.0, 0.0, 11.941]], "sites_fractional": [["O", 0.38, 0.4705, 0.1173], ["N", 0.5932, 0.8684, 0.233], ["O", 0.3006, 0.5964, 0.6951], ["O", 0.1391, 0.6831, 0.2543], ["Ge", 0.3183, 0.9151, 0.3732], ["O", 0.444, 0.6224, 0.5157], ["O", 0.0089, 0.2894, 0.9831], ["Ge", 0.3928, 0.3388, 0.0612], ["Hf", 0.8992, 0.5532, 0.4413], ["Ge", 0.1368, 0.7324, 0.3967], ["O", 0.8158, 0.8949, 0.8766], ["Ge", 0.6118, 0.58, 0.806], ["Ge", 0.7921, 0.9921, 0.983], ["O", 0.2863, 0.9557, 0.6624], ["Ge", 0.3167, 0.0768, 0.5886], ["O", 0.0235, 0.701, 0.0379], ["Ge", 0.1223, 0.6033, 0.9776], ["Hf", 0.2603, 0.3178, 0.4179], ["Ge", 0.0203, 0.4991, 0.741], ["Ge", 0.8177, 0.5647, 0.7], ["O", 0.0255, 0.105, 0.2558], ["O", 0.346, 0.6355, 0.3024], ["O", 0.1086, 0.491, 0.0792], ["O", 0.8701, 0.8281, 0.6467], ["Ge", 0.3124, 0.5722, 0.5524], ["Hf", 0.366, 0.6911, 0.9485], ["O", 0.3944, 0.2506, 0.3633], ["N", 0.9562, 0.6004, 0.6326], ["O", 0.6752, 0.9723, 0.6964], ["O", 0.9302, 0.1406, 0.4531], ["O", 0.4337, 0.7528, 0.0894], ["Ge", 0.2715, 0.4766, 0.7748], ["O", 0.2135, 0.4202, 0.2981], ["O", 0.5783, 0.3849, 0.2313], ["O", 0.7655, 0.5021, 0.3179], ["N", 0.7262, 0.6602, 0.7598], ["Hf", 0.5336, 0.3421, 0.8], ["Ge", 0.2039, 0.8807, 0.7602], ["N", 0.5794, 0.6389, 0.3211], ["O", 0.3719, 0.373, 0.7807], ["O", 0.768, 0.0204, 0.3286], ["O", 0.9828, 0.4197, 0.4383], ["O", 0.5487, 0.4989, 0.6828], ["O", 0.7705, 0.9277, 0.1132], ["O", 0.4983, 0.6446, 0.8661], ["Ge", 0.0814, 0.778, 0.1478], ["O", 0.7403, 0.6646, 0.1469], ["O", 0.5591, 0.1724, 0.8068], ["O", 0.7678, 0.1362, 0.566], ["O", 0.5724, 0.4233, 0.4466], ["N", 0.1741, 0.876, 0.3859], ["O", 0.442, 0.9707, 0.0367], ["Hf", 0.6118, 0.1196, 0.6531], ["Ge", 0.2354, 0.1955, 0.9274], ["O", 0.3023, 0.4303, 0.531], ["O", 0.1279, 0.2169, 0.4102], ["Hf", 0.976, 0.2747, 0.3529], ["N", 0.1426, 0.4134, 0.7205], ["O", 0.9437, 0.5941, 0.2807], ["O", 0.5002, 0.2997, 0.9661], ["O", 0.2337, 0.6608, 0.0641], ["Ge", 0.1354, 0.2629, 0.6868], ["Ge", 0.9933, 0.3987, 0.0737], ["O", 0.6137, 0.1636, 0.409], ["Ge", 0.8105, 0.9318, 0.7344], ["O", 0.7621, 0.5023, 0.5619], ["O", 0.2583, 0.5513, 0.9019], ["O", 0.2887, 0.0464, 0.4436], ["N", 0.2935, 0.8194, 0.8704], ["O", 0.8665, 0.4741, 0.0809], ["O", 0.9666, 0.8343, 0.2205], ["O", 0.4255, 0.2148, 0.1349], ["O", 0.1985, 0.6387, 0.4886], ["O", 0.597, 0.1041, 0.1704], ["Ge", 0.7631, 0.1442, 0.415], ["Ge", 0.6161, 0.4899, 0.3229], ["Ge", 0.8351, 0.5629, 0.1915], ["Hf", 0.02, 0.1525, 0.0957], ["O", 0.8081, 0.2619, 0.3379], ["O", 0.4265, 0.828, 0.4232], ["Ge", 0.6844, 0.9923, 0.2131], ["Hf", 0.2576, 0.9546, 0.9817], ["O", 0.2515, 0.2139, 0.601], ["Ge", 0.9417, 0.1182, 0.6047], ["O", 0.6325, 0.4512, 0.8741], ["Ge", 0.9906, 0.7525, 0.6131], ["O", 0.8842, 0.4453, 0.7633], ["O", 0.3643, 0.948, 0.2379], ["O", 0.1535, 0.1904, 0.8103], ["Ge", 0.4639, 0.8794, 0.1516], ["Hf", 0.2544, 0.5462, 0.201], ["O", 0.6683, 0.0652, 0.96], ["Ge", 0.4513, 0.6875, 0.3863], ["O", 0.0729, 0.0484, 0.5774], ["N", 0.9905, 0.7207, 0.4533], ["O", 0.0444, 0.5899, 0.8539], ["O", 0.7781, 0.7624, 0.3594], ["O", 0.1712, 0.1119, 0.034], ["O", 0.9071, 0.0753, 0.0125], ["O", 0.2637, 0.324, 0.9889], ["Hf", 0.0822, 0.0361, 0.4103], ["O", 0.1139, 0.7923, 0.6804], ["O", 0.9473, 0.938, 0.4302], ["O", 0.3522, 0.1064, 0.9149], ["Ge", 0.6289, 0.4327, 0.5789], ["Ge", 0.6723, 0.7404, 0.2556], ["Ge", 0.913, 0.8223, 0.3562], ["O", 0.0018, 0.3105, 0.1914], ["O", 0.896, 0.0517, 0.7273], ["O", 0.9967, 0.2522, 0.643], ["Hf", 0.5316, 0.2307, 0.2806], ["O", 0.1678, 0.8854, 0.1028], ["O", 0.4595, 0.0975, 0.598], ["O", 0.6225, 0.302, 0.6466], ["O", 0.1453, 0.9728, 0.8581], ["Hf", 0.5176, 0.123, 0.9895]]}, "structure_after_r2scan": {"lattice_angstrom": [[11.961, 0.184, -0.177], [0.184, 12.047, -0.223], [-0.177, -0.223, 11.857]], "sites_fractional": [["O", 0.383, 0.4784, 0.1074], ["N", 0.5957, 0.8692, 0.2371], ["O", 0.3002, 0.5931, 0.6963], ["O", 0.1378, 0.6798, 0.2545], ["Ge", 0.3133, 0.9099, 0.3756], ["O", 0.4465, 0.624, 0.5212], ["O", 0.0136, 0.2879, 0.9802], ["Ge", 0.3986, 0.3437, 0.0565], ["Hf", 0.8963, 0.5572, 0.441], ["Ge", 0.1367, 0.7297, 0.3998], ["O", 0.8085, 0.9078, 0.8687], ["Ge", 0.6128, 0.5725, 0.8126], ["Ge", 0.7809, 0.001, 0.9801], ["O", 0.2879, 0.9557, 0.6667], ["Ge", 0.3143, 0.073, 0.5909], ["O", 0.0212, 0.7012, 0.0374], ["Ge", 0.1198, 0.6009, 0.9777], ["Hf", 0.2638, 0.3162, 0.4137], ["Ge", 0.0172, 0.4943, 0.7349], ["Ge", 0.8146, 0.5708, 0.6994], ["O", 0.0247, 0.1093, 0.2527], ["O", 0.3487, 0.6303, 0.3058], ["O", 0.1082, 0.491, 0.0792], ["O", 0.8672, 0.8227, 0.6477], ["Ge", 0.3183, 0.5704, 0.553], ["Hf", 0.3632, 0.6849, 0.9517], ["O", 0.4016, 0.2435, 0.3695], ["N", 0.9529, 0.6031, 0.6335], ["O", 0.682, 0.9796, 0.6712], ["O", 0.9356, 0.1445, 0.4479], ["O", 0.4309, 0.7494, 0.0957], ["Ge", 0.2714, 0.4737, 0.7698], ["O", 0.2265, 0.4146, 0.2894], ["O", 0.5762, 0.3861, 0.2253], ["O", 0.7664, 0.5022, 0.3108], ["N", 0.7204, 0.6575, 0.771], ["Hf", 0.5388, 0.3375, 0.7934], ["Ge", 0.2087, 0.8824, 0.763], ["N", 0.5818, 0.6416, 0.327], ["O", 0.3755, 0.3732, 0.7791], ["O", 0.7721, 0.0179, 0.3302], ["O", 0.978, 0.4219, 0.4376], ["O", 0.548, 0.4988, 0.6828], ["O", 0.7626, 0.9309, 0.1051], ["O", 0.496, 0.6322, 0.875], ["Ge", 0.0791, 0.778, 0.1508], ["O", 0.7354, 0.6653, 0.1493], ["O", 0.5691, 0.176, 0.7772], ["O", 0.7852, 0.1413, 0.5681], ["O", 0.5756, 0.4232, 0.4369], ["N", 0.1715, 0.8711, 0.3874], ["O", 0.4395, 0.9679, 0.0488], ["Hf", 0.6121, 0.1243, 0.6255], ["Ge", 0.2324, 0.1924, 0.9329], ["O", 0.3108, 0.4295, 0.527], ["O", 0.1277, 0.2251, 0.4092], ["Hf", 0.9728, 0.276, 0.3506], ["N", 0.143, 0.4108, 0.7135], ["O", 0.943, 0.5924, 0.2815], ["O", 0.4988, 0.2898, 0.96], ["O", 0.2321, 0.6595, 0.066], ["Ge", 0.1364, 0.2596, 0.6854], ["Ge", 0.9949, 0.4003, 0.0706], ["O", 0.6212, 0.1632, 0.4259], ["Ge", 0.8124, 0.9396, 0.7253], ["O", 0.7565, 0.5123, 0.5563], ["O", 0.2535, 0.5501, 0.8989], ["O", 0.2777, 0.0429, 0.4437], ["N", 0.2953, 0.8183, 0.8763], ["O", 0.8674, 0.4776, 0.0726], ["O", 0.9632, 0.8324, 0.2259], ["O", 0.4318, 0.2281, 0.1422], ["O", 0.2019, 0.634, 0.4869], ["O", 0.5925, 0.1028, 0.1835], ["Ge", 0.7732, 0.1444, 0.4158], ["Ge", 0.6179, 0.4926, 0.3168], ["Ge", 0.8344, 0.5636, 0.1879], ["Hf", 0.0145, 0.1565, 0.0934], ["O", 0.8014, 0.2593, 0.334], ["O", 0.4271, 0.828, 0.4264], ["Ge", 0.684, 0.9886, 0.2153], ["Hf", 0.2539, 0.9526, 0.9922], ["O", 0.2551, 0.2127, 0.6042], ["Ge", 0.9429, 0.121, 0.6058], ["O", 0.6384, 0.4431, 0.8749], ["Ge", 0.9918, 0.7514, 0.6167], ["O", 0.8817, 0.445, 0.7494], ["O", 0.3575, 0.9425, 0.242], ["O", 0.1577, 0.1885, 0.8084], ["Ge", 0.4622, 0.8755, 0.1594], ["Hf", 0.2559, 0.5443, 0.1997], ["O", 0.6541, 0.0735, 0.9616], ["Ge", 0.4523, 0.6867, 0.3921], ["O", 0.0811, 0.0604, 0.5761], ["N", 0.993, 0.7208, 0.4563], ["O", 0.0351, 0.5792, 0.8569], ["O", 0.7812, 0.7641, 0.3656], ["O", 0.168, 0.1132, 0.0375], ["O", 0.8918, 0.086, 0.0161], ["O", 0.2645, 0.3214, 0.993], ["Hf", 0.083, 0.0382, 0.4092], ["O", 0.117, 0.7947, 0.6805], ["O", 0.9513, 0.9409, 0.4382], ["O", 0.3503, 0.1015, 0.9259], ["Ge", 0.6293, 0.4371, 0.5749], ["Ge", 0.6713, 0.7401, 0.2633], ["Ge", 0.9142, 0.8244, 0.363], ["O", 0.994, 0.3147, 0.1892], ["O", 0.9114, 0.0438, 0.7234], ["O", 0.9944, 0.2539, 0.648], ["Hf", 0.5401, 0.2387, 0.2936], ["O", 0.1601, 0.8848, 0.1059], ["O", 0.4564, 0.0856, 0.5843], ["O", 0.6259, 0.3066, 0.6331], ["O", 0.1465, 0.9742, 0.8623], ["Hf", 0.5072, 0.1205, 0.0125]]}, "run_times": ["r²SCAN and HSE06 on the channel's crystal in our DFT code (8 atoms): 28 s on 16 vCPUs (AMD EPYC).", "melt, quench and vibrations of the glass with PET-MAD, 6 runs (116 atoms): 2,108 to 3,482 s each on 4 vCPUs (AMD EPYC).", "r²SCAN relaxation of the glass in our DFT code, 6 runs (116 atoms): 373 to 1,327 s each on 16 vCPUs (AMD EPYC, Intel Xeon).", "levels of the glass in our DFT code, once with HSE06 and twice with dielectric-dependent PBE0, 6 runs (116 atoms): 605 to 1,160 s each on 16 vCPUs (AMD EPYC, Intel Xeon).", "melt and quench of the insulator on the channel with PET-MAD, 10 runs (253 atoms): 965 to 2,109 s each on 16 vCPUs (AMD EPYC).", "r²SCAN relaxation of the stack in our DFT code, 10 runs (253 atoms): 334 to 861 s each on 16 vCPUs (AMD EPYC, Intel Xeon)."]}